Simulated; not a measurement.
{"formula": "Y2Sc4Al3N3", "space_group": "C2/c", "property": "Bader charges", "method": {"name": "r²SCAN, with Bader's analysis of the density", "program": "our DFT code", "known_error": "In our tests on over 100 crystals, our DFT code's and VASP's mean charges of an element differed by 0.01 e in the median, and by about 0.3 e at most, in perchlorates, where our DFT code's match a calculation with all the electrons."}, "notes": ["A Bader charge is not an oxidation state: in a salt it's usually smaller, and in an alloy it also counts how the atoms share the space.", "Our own script averages the atoms' charges, and gives any maximum of the density on a bond between two like atoms of a non-metal or metalloid to those atoms.", "Electrons between the atoms, as in an electride, count as an atom's unless the density has a maximum there."], "values": {"mean_charges_e": {"Y": 1.67, "Sc": 1.58, "Al": -1.24, "N": -1.97}, "mean_basin_volumes_Å3": {"Y": 16.2, "Sc": 10.6, "Al": 27.3, "N": 15.0}}, "structure": {"cell": {"a": 9.82, "b": 5.671, "c": 14.864, "beta": 102.97}, "sites": [["Y", "8f", 0.0446, 0.0831, 0.8874], ["Sc", "8f", 0.109, 0.4097, 0.0785], ["Sc", "8f", 0.2271, 0.4188, 0.4215], ["Al", "4e", 0, 0.4308, 0.25], ["Al", "8f", 0.2424, 0.1576, 0.2501], ["N", "4c", 0.25, 0.25, 0], ["N", "8f", 0.0847, 0.2539, 0.5001]], "relaxed_in": "r²SCAN", "starting_structure": "a calculated one from the Open Quantum Materials Database"}, "ground_state": {"method": "r²SCAN", "program": "our DFT code", "energy_above_hull_meV_per_atom": 68, "magnetic_order": "none"}, "run_times": {"this_property": ["Our DFT code, r²SCAN single point with Bader charges (24 atoms, 243 k-points): 28 s on 16 vCPUs (AMD EPYC)."]}}